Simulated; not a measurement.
{"formula": "Sc2AsTe", "space_group": "P6_3/mmc", "property": "electron–phonon coupling and superconductivity", "method": {"name": "Harmonic phonons and their coupling to the electrons by linear response in r²SCAN, without spin–orbit coupling, and then the isotropic Eliashberg equations, with an assumed μ* of 0.13, the conventional value (arXiv:cond-mat/9604124), which we take at the phonons' root mean square energy", "program": "dft", "known_error": "In our tests on 39 superconductors it gave 0.3 to 5.5 times the measured transition temperature, and typically 1.3 times, on 20 its λ was typically 1.5 times the value inferred from experiment, and a few metals that hardly superconduct, or don't, got transitions of up to 12 K."}, "notes": ["The mesh of phonons stands for a supercell 12 Å wide. The electrons' smearing of 0.4 eV, with which the phonons were calculated, can hide a weak charge-density wave. For the sums over the Fermi surface, the phonons and their coupling were interpolated onto a much denser mesh.", "A transition temperature of zero means that none was found down to 0.1 K."], "caution": "Some of these results are doubtful; see the notes after them.", "values": {"electron_phonon_coupling_lambda": 0.21, "lambda_by_the_element_that_moves": {"Sc": 0.12, "As": 0.04, "Te": 0.04}, "three_lowest_branches_share_of_lambda_percent": 11, "most_strongly_coupled_share_of_the_zone_that_gives_half_of_lambda_percent": 42, "superconducting_temperature_K": 0.0, "superconducting_temperature_at_other_mu_star_K": {"0.10": 0, "0.16": 0}, "superconducting_temperature_anisotropic_K": 0.0, "sommerfeld_coefficient_with_phonon_enhancement_mJ_per_K2_per_mol_of_formula_units": 6.1, "states_of_both_spins_at_fermi_level_per_eV_per_atom": 0.53, "plasma_energy_eV": 3.3, "root_mean_square_fermi_speed_1e6_m_per_s": 0.42, "coupling_weighted_logarithmic_mean_phonon_energy_meV": 21, "coupling_weighted_root_mean_square_phonon_energy_meV": 23, "lambda_times_mean_square_phonon_energy_meV2": 110, "phonon_energy_below_which_half_of_lambda_lies_meV": 24, "highest_phonon_energy_meV": 33}, "structure": {"cell": {"a": 3.976, "c": 13.342}, "sites": [["Sc", "4f", "1/3", "2/3", 0.6075], ["As", "2a", 0, 0, 0], ["Te", "2c", "1/3", "2/3", 0.25]], "relaxed_in": "r²SCAN", "starting_structure": "a guess, made by putting other elements into another crystal's structure, and relaxing or resizing it with learned potentials"}, "ground_state": {"method": "r²SCAN", "program": "dft", "energy_above_hull_meV_per_atom": 0, "magnetic_order": "none"}, "notes_on_the_results": {"notes": ["With an eighth of the points on the mesh for the Fermi surface, λ comes out 1% lower. The full mesh's density of states is within 3% of the converged one. The phonons' own mesh wasn't refined. The phonons were calculated directly at none of the wavevectors that would double the primitive cell, so an instability there could be missed.", "The remaining notes are on the crystal's structure and ground state.", "Learned potentials relaxed some other structures of this formula and put them higher, and DFT didn't calculate them, so one may still be lower."]}, "run_times": {"this_property": ["r²SCAN single point, 2 runs (8 atoms): 4 s (72 k-points) and 14 s (588 k-points) on 4 vCPUs (Intel Xeon 6975P-C).", "r²SCAN relaxation (8 atoms, 300 k-points, 2 steps): 10 s on 4 vCPUs (Intel Xeon 6975P-C).", "r²SCAN DFPT electron–phonon coupling with its ground state, Boltzmann resistivity and Eliashberg equations (8 atoms, 243 k-points, 9-point q-mesh, 4,608-point fine k- and q-mesh): 17 min on 60 vCPUs (Intel Xeon).", "Together these used 17 vCPU-hours."]}}